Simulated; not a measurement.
{"formula": "KOH", "space_group": "P2_1/c", "property": "Bader charges", "method": {"name": "r²SCAN, with Bader's analysis of the density", "program": "our DFT code", "known_error": "In our tests on over 100 crystals, our DFT code's and VASP's mean charges of an element differed by 0.01 e in the median, and by about 0.3 e at most, in perchlorates, where our DFT code's match a calculation with all the electrons."}, "notes": ["A Bader charge is not an oxidation state: in a salt it's usually smaller, and in an alloy it also counts how the atoms share the space.", "Our own script averages the atoms' charges, and gives any maximum of the density on a bond between two like atoms of a non-metal or metalloid to those atoms.", "The remaining notes are on the crystal's structure and ground state.", "The gap in r²SCAN is typically 20 to 30% too narrow, by our tests."], "values": {"mean_charges_e": {"K": 0.84, "O": -1.37, "H": 0.53}, "mean_basin_volumes_Å3": {"K": 19.7, "O": 19.0, "H": 2.1}}, "structure": {"cell": {"a": 5.607, "b": 3.966, "c": 7.843, "beta": 110.81}, "sites": [["K", "4e", 0.2202, 0.2486, 0.4307], ["O", "4e", 0.2889, 0.7309, 0.1992], ["H", "4e", 0.4319, 0.6128, 0.733]], "relaxed_in": "r²SCAN", "starting_structure": "a measured one, of the deuterated compound, from the Crystallography Open Database"}, "ground_state": {"method": "r²SCAN", "program": "our DFT code", "energy_above_hull_meV_per_atom": 0, "magnetic_order": "none"}, "run_times": {"this_property": ["Our DFT code, r²SCAN single point with Bader charges (12 atoms, 240 k-points): 15 s on 4 vCPUs (AMD EPYC)."]}}